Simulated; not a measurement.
{"formula": "La3Ag9Al2", "space_group": "Immm", "property": "optical response and colour of a metal", "method": {"name": "r²SCAN", "program": "dft", "known_error": "In our tests on 21 metals, its reflectance near 633 nm missed the measured one by 4 percentage points in the median, but by 19 to 28 in copper, TiN and AuAl₂, and in an earlier test by 38 in VN."}, "notes": ["The spectrum is that of independent particles, without local fields or spin–orbit coupling. The free electrons' damping isn't calculated, but taken as 0.1 eV. The transitions between bands are smeared by 0.1 eV, and their lifetimes, which would smooth peaks and dips, are left out.", "A reflectance is a flat surface's at normal incidence, and the colour is that of its mirror reflection in daylight. They and ε are means over polarisations. The film is free-standing and has that mean ε, and the sunlight is AM1.5G. The sphere is far smaller than the wavelength, and a value for a range is a mean over photon energy.", "r²SCAN puts the filled d bands of Ag too high, so any transitions from them begin too low, in a true metal by some tenths of an eV. r²SCAN misplaces the f levels of La, so the transitions from or to them are unreliable.", "The lowest plasmon is taken as the first energy at which ε₁ rises through zero with an ε₂ under 2, or under 5 if that zero is sharp. The strongest peak of energy loss can lie far higher. Over 8 eV ε₁ often grazes zero, so the plasmon can be many eV wide, and another zero could have counted. Its energy hasn't been tested against measurement."], "structure": {"cell": {"a": 4.656, "b": 9.916, "c": 13.218}, "sites": [["La", "2a", 0, 0, 0], ["La", "4i", 0, 0, 0.3028], ["Ag", "2d", 0.5, 0, 0.5], ["Ag", "8l", 0, 0.2801, 0.1235], ["Ag", "8l", 0, 0.3597, 0.3342], ["Al", "4h", 0, 0.206, 0.5]], "relaxed_in": "r²SCAN", "starting_structure": "a calculated one from the Alexandria database"}, "values": {"unscreened_plasma_energy_of_free_electrons_eV": 3.29, "least_unscreened_plasma_energy_over_polarisations_eV": 2.74, "polarisation_of_plasmon_and_onset": "along a", "lowest_plasmon_eV": 10.19, "interband_onset_eV": null, "reflectance_percent": {"450 nm": 58, "550 nm": 65, "633 nm": 66, "650 nm": 66}, "permittivity_at_633_nm": {"ε1": -11, "ε2": 16}, "interband_ε2": {"0.5 eV": 85, "0.75 eV": 68, "1 eV": 49, "1.25 eV": 33, "1.5 eV": 23, "2 eV": 15, "3 eV": 6.0, "5 eV": 6.2}, "plasmonic_quality_−ε1/ε2_at_633_nm": 0.67, "colour_CIELAB": {"L*": 84, "a*": -2, "b*": 6, "C*": 7}, "sunlight_absorbed_by_an_opaque_piece_percent": 33, "daylight_through_a_10_nm_film_percent": 31, "width_of_hyperbolic_range_eV": 0.0, "absorption_of_a_small_sphere_in_water_um2_per_um3": {"400 to 700 nm": 28, "700 to 1350 nm": 4.4}, "mean_interband_ε2_from_800_to_2500_nm": 49}, "ground_state": {"method": "r²SCAN", "program": "dft", "energy_above_hull_meV_per_atom": 68, "magnetic_order": "none"}, "notes_on_the_results": {"notes": ["The free electrons' plasma energy is 3.29 eV (3.8 along a, 3.3 along b and 2.7 along c). The plasmon is given for light polarised along a, where the crystal conducts best. That polarisation's ε₁ first rises through zero at 3.37 eV, but with an ε₂ of 4.2 that is too damped to count as a plasmon. With such a loss a zero counts only if its width is under a fifth of its energy, and this one's width is 0.84 eV. The lowest zero that is sharp, or has little loss, is the plasmon at 10.19 eV.", "Up to 8 eV, the mean ε₂ of the transitions between bands has a local peak of 6.4 at 4.3 eV. For light polarised along a, the ε₂ of the transitions between bands is already over 1 at 0.3 eV, the lowest energy that is looked at, so no onset is given. A clear window, in which it stays under 1 just above the plasmon, is looked for only where the plasmon lies under 5 eV.", "At 633 nm, depending on the polarisation, it reflects 67% along a, 67% along b and 65% along c, a contrast of 3 points by the unrounded values.", "Between 0.5 and 5 eV, a small sphere of it in water absorbs with its most prominent peak at 3.24 eV, where its cross-section for each volume is 61 μm² per μm³ and ε is −1.4 + 4.2i for the polarisation that absorbs most. The sphere's plasmon needs ε₁ near −3.5 and a small ε₂.", "From 4.08 eV to 4.99 eV, ε₁ is negative for one polarisation and positive for another, and that is the widest of several such stretches. But to count as hyperbolic it has to be larger in size than ε₂ in both, and no such range is 0.05 eV wide. Within that stretch it comes nearest at 4.29 eV, where ε is −0.86 + 7.0i along a, 0.67 + 5.5i along b and −0.22 + 6.7i along c."]}, "run_times": {"this_property": ["r²SCAN single point with independent-particle optics (14 atoms, 288 k-points, 144-point k-mesh for the optics, 230 bands, k·p interpolation between the k-points): 41 s on 16 vCPUs (AMD EPYC)."]}}